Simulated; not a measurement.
{"step": "OSiO* → SiO* + O*", "face": "CsCl-type RuSi(110)", "about": "Part of a survey of atoms and small clusters of C, B, Si and P, some with N or O, which a precursor or co-reactant might leave in the thermal atomic layer deposition of RuSi on itself. The slab was cut from the crystal at rev-vdW-DF2's lattice (a = 2.931 Å), and is 6.3 Å thick, with its lowest 50% of atoms held and Ru and Si outermost. In rev-vdW-DF2 it had the lowest surface energy of 8 endings of 5 low-index faces that aren't polar, each in its smallest cell, at chemical potentials midway between those of the film's equilibria with its two neighbouring solids. In rev-vdW-DF2's tests of this slab with Cl, CO and an adatom, a finer k-mesh than the energies' moved an energy of adsorption by up to 0.03 eV (1.5%), a wider cell (where the site was the same) by 0.02 eV (1.1%), and more held layers by 0.04 eV (2.2%), where the percentages are of those energies' mean size. The film is taken to be this form of the crystal, though it may grow in another, or be amorphous.", "method": "Plane-wave PAW DFT in our DFT code. rev-vdW-DF2 made the structures and vibrations, from starts that learned potentials proposed, and r²SCAN+rVV10, optB88-vdW and RPBE are single points on those structures. optB88-vdW is close kin to rev-vdW-DF2, so their agreement shows little, and RPBE has no dispersion, so it binds large fragments too weakly. A star marks what is adsorbed. Each fragment is alone in its cell on a clean face, where a film that grows is crowded and rough. Energies are electronic, with no zero-point energy unless they say so. The slab is Ru32Si32, with its lowest 32 atoms held, in a cell of 0.97 nm² by 22.5 Å, with a dipole correction. Its k-mesh is 2×2 shifted for structures and 3×3 for energies, which are extrapolated from a Gaussian smearing of 0.2 eV. Each energy had a search for lower electronic states. rev-vdW-DF2's also tested for a magnet, and the other methods have spin only where it found one. Wavenumbers are with the slab held still, so by the reduced mass the stretch of a bond to one of its atoms is too low, by up to about half where that atom is much the lighter. Reactants and products are each at their lowest found, and apart, from runs that aren't among those timed here. Atoms count as bonded within 1.22 times the sum of their covalent radii plus 0.1 Å, and hollows of different stacking aren't told apart.", "search": "The learned potential PET-MAD began 18 scans and 40 guesses with the bonds half made, and refined the lowest, which it also tried at 24 other places. Another learned potential climbed from 32 copies of the lowest tops. DFT tried 4 of the lowest paths, and a lower one may exist. Moves between sites and conformers are taken to be faster than the step. One calculator jumped between all these structures, which is the likely cause of any warning on its trajectory's energy.", "known_errors": ["Against 15 barriers of small molecules on Ru, Rh, Ir and NiAl, derived from measurements (three are those of functionals that match molecular beams, one of them RPBE), the mean absolute error was 0.41 eV (46% of the mean size) in rev-vdW-DF2, 0.50 (55%) in r²SCAN+rVV10, 0.35 (39%) in optB88-vdW and 0.16 (18%) in RPBE. On average rev-vdW-DF2 put the 7 from the gas 0.56 eV (77%) too low, the 5 splittings on the surface 0.29 eV (31%) too low and the 3 recombinations 0.28 eV (22%) too high. In rev-vdW-DF2, 29 differences between them of over 0.2 eV (0.87 on average) were 58% off, and 86% had the right sign. So rev-vdW-DF2 missed our pass mark (0.2 eV and 25%, with differences under 50% off and 85% right in sign). RPBE met it. Trends between faces are barely tested. No measured case had a halogen, a precursor or a large ligand, or was on Mo or a silicide.", "No measured case had B, Si, P, a bare cluster or a C–C scission, and the error in an energy of formation grows with each atom.", "A random 162 steps were searched again on PET-MAD alone, about three times as hard and from another seed. In rev-vdW-DF2 its top was over 0.1 eV lower (about 14% of a typical barrier) in 24, and that much higher in 11. Only 10 of the lower ones were converged saddles that lead to the products, and those were at most 0.5 eV lower.", "As a test of the program alone, VASP made r²SCAN+rVV10 single points on the same structures for 1099 steps of smaller fragments without spin. Its barriers differed from our DFT code's by a mean 0.004 eV (0.6% of their mean size), and by at most 0.03."], "outcome": "The top is a saddle that was converged on DFT's forces, with a negative curvature along its mode. DFT relaxations from its two sides gave the structures before and after it. Those could stop at 0.05 eV/Å, so either may be a shelf and no true minimum.", "top_above_the_reactants_eV": {"rev-vdW-DF2": 1.13, "r²SCAN+rVV10": 1.17, "optB88-vdW": 1.24, "RPBE": 1.35, "range": "0.22 eV, 18% of their mean size (0.11 eV without RPBE)"}, "reaction_energy_eV": {"rev-vdW-DF2": 0.81, "r²SCAN+rVV10": 0.75, "optB88-vdW": 1.05, "RPBE": 0.86, "range": "0.30 eV, 35% of their mean size (0.30 eV without RPBE)", "signs": "agree"}, "rates": {"about": "By transition-state theory, at kT/h over the highest in free energy of the top and the two sides, with no tunnelling, diffusion or count of equivalent paths. Where two fragments meet, a constant is per site, and is to be multiplied by both coverages. The adsorbate's atoms vibrate harmonically on a rigid slab, with imaginary modes and those under 50 cm⁻¹ raised to that, which understates the entropy of what is loosely bound.", "°C": [200, 300, 400], "forward": {"rev-vdW-DF2_zero_point_change_to_the_top_eV": -0.04, "rev-vdW-DF2_prefactor_over_the_top_at_300_°C_per_s": "9.5e+12", "log10_rate_constant_per_s": {"rev-vdW-DF2": [1.4, 3.5, 4.9], "r²SCAN+rVV10": [0.9, 3.1, 4.6], "optB88-vdW": [0.1, 2.4, 4.0], "RPBE": [-1.0, 1.4, 3.2], "range": [2.4, 2.1, 1.7], "range_without_RPBE": [1.3, 1.1, 0.9]}}, "backward": {"rev-vdW-DF2_zero_point_change_to_the_top_eV": -0.02, "rev-vdW-DF2_prefactor_over_the_top_at_300_°C_per_s": "8.7e+11", "log10_rate_constant_per_s": {"rev-vdW-DF2": [8.8, 9.3, 9.7], "r²SCAN+rVV10": [7.7, 8.4, 8.9], "optB88-vdW": [10.0, 10.4, 10.6], "RPBE": [6.8, 7.7, 8.3], "range": [3.2, 2.7, 2.3], "range_without_RPBE": [2.3, 2.0, 1.7]}}}, "in_rev-vdW-DF2": {"apart": {"OSiO*": "O to 1 Si (×2); Si to 2 Ru and 2 Si", "O*": "O to 2 Ru and 1 Si", "SiO*": "Si to 2 Ru and 2 Si"}, "along_the_path": {"before": {"eV_against_the_top_on_the_structures_mesh": -0.83, "parting_Si2–O3_Å": 1.66, "bonded": "O to 1 Si (×2); Si to 1 Ru and 2 Si"}, "top": {"eV_against_the_top_on_the_structures_mesh": 0.0, "parting_Si2–O3_Å": 2.45, "bonded": "O to 1 Si; Si to 1 Ru and 2 Si; O to 2 Ru and 1 Si"}, "after": {"eV_against_the_top_on_the_structures_mesh": -0.56, "parting_Si2–O3_Å": 3.99, "bonded": "O to 1 Si; Si to 2 Ru and 1 Si; O to 2 Ru and 1 Si"}}, "at_the_top": {"bonds_to_the_slab_Å": {"O1–Si(s)": [1.72], "Si2–Ru(s)": [2.48], "Si2–Si(s)": [2.64, 2.75], "O3–Si(s)": [1.67], "O3–Ru(s)": [2.23, 2.38]}, "own_bonds_Å": {"O1–Si2": 1.67}, "bader_charge_e": -1.75, "bader_charges_e": {"O1": -1.6, "Si2": 1.21, "O3": -1.36}, "work_function_eV": {"clean": 5.14, "with_it": 5.22}, "d_band_centre_of_the_bonded_atoms_when_clean_eV": -1.33, "largest_move_of_a_slab_atom_Å": 0.45, "wavenumbers_cm-1": "152i 147 168 207 263 288 525 629 741", "structure_Å": "O1 0.00 0.00 2.10; Si2 -0.03 1.67 2.14; O3 2.20 1.61 1.13; Si(s) -0.18 -0.33 0.42; Si(s) 1.38 2.38 -0.11; Ru(s) -1.01 2.21 -0.07; Ru(s) 2.50 -0.19 -0.15; Ru(s) 4.16 2.10 -0.12"}}, "notes_on_the_results": {"doubts": ["OSiO* moves an atom of the slab by 0.79 Å, so it doesn't simply lie on the face as that was cut."]}, "run_times": ["a search for a fragment's poses with the learned potential PET-MAD (67 atoms): 214 s on 16 vCPUs (AMD EPYC).", "a search for a step's saddles with the learned potential PET-MAD (67 atoms): 460 s on 16 vCPUs (AMD EPYC).", "rev-vdW-DF2 search for a saddle and its ends in our DFT code, with the learned potential PET-MAD choosing the steps, 2 runs (67 atoms): 298 to 662 s each on 16 vCPUs (AMD EPYC).", "rev-vdW-DF2 relaxation of a slab in our DFT code (64 atoms): 22 s on 16 vCPUs (AMD EPYC).", "rev-vdW-DF2 single point on a slab in our DFT code, with a search for lower electronic states, 3 runs (64 to 67 atoms): 13 to 132 s each on 16 vCPUs (AMD EPYC).", "r²SCAN+rVV10 single point on a slab in our DFT code, with a search for lower electronic states, 2 runs (64 to 67 atoms): 57 to 131 s each on 16 vCPUs (AMD EPYC, Intel Xeon).", "optB88-vdW single point on a slab in our DFT code, with a search for lower electronic states, 2 runs (64 to 67 atoms): 25 to 28 s each on 16 vCPUs (AMD EPYC).", "RPBE single point on a slab in our DFT code, with a search for lower electronic states, 2 runs (64 to 67 atoms): 15 to 20 s each on 16 vCPUs (AMD EPYC).", "searches for saddles and their ends with a learned potential, and not DFT (67 atoms): 22 s on one shared H100.", "rev-vdW-DF2 force constants of an adsorbate by finite differences in our DFT code (67 atoms): 297 s on 16 vCPUs (AMD EPYC)."]}